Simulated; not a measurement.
{"material": "Mg3Pt2Al", "space_group": "Fd-3m (227)", "method": "Plane-wave PAW DFT in our DFT code, on a perfect, fully ordered crystal, which may really be disordered, or stable only at another pressure or temperature. The main method, r²SCAN, relaxed it at 0 K within its space group, and searched its primitive cell for a lower electronic or magnetic state. Its Fermi surface is in r²SCAN, PBEsol, LAK (the meta-GGA of Lebeda, Aschebrock and Kümmel), HSE06 and r²SCAN with spin–orbit coupling, all from that structure and any moments, with no further search. Spin–orbit coupling is left out unless it's named. The interpolated bands were cut into sheets at a row of energies, for a thermal mean at 295 K, and Chambers's formula was summed over the electrons' semiclassical orbits on them, without magnetic breakdown. Except in any section on phonons, the scattering isn't calculated. Every state is assumed to have either the same mean free path λ or the same relaxation time, whose size then cancels from the weak-field Hall coefficient. In r²SCAN, PBEsol, LAK, HSE06 and r²SCAN with spin–orbit coupling the sheets are the program's coarser ones, since the run with the usual ones failed. The Hall tensors for assumed scattering in r²SCAN, PBEsol, LAK, HSE06 and r²SCAN with spin–orbit coupling, at 295 K, and any bands' parts of them, come instead from further runs, in which our own code summed the weak-field limit of Chambers's formula over the sheets' triangles, with no orbits. Those sheets were cut at the usual accuracy, though in r²SCAN, PBEsol, LAK and r²SCAN with spin–orbit coupling without the program's optional refinement.", "definitions": "The Hall tensor R is that of E = (R B) × J, and is negative for electrons. Its mean is a third of its trace. The Hall density is 1/|eR|, from that mean, and counts the carriers only for a single round pocket. ρλ is the resistivity times an equal path, and its mean is that of the mean conductivity. The Hall mobility is the size of the mean R over the mean resistivity, so in an anisotropic metal it mixes directions. It's left out where the anisotropy is extreme, or puts it above the mobility for every choice of axes. The ballistic conductance is per area of the named plane. x lies along a, y in the plane of a and b, and z at right angles to both.", "tests": "Our tests, as shares of a Hall tensor's largest component (or of 0.5e-10 m³/C, if that is more), for assumed scattering: in the main method, finer meshes and sheets moved about 4,000 metals' tensors at 0 K by a median 0.3%, about one in 100 by over 10%, and the worst by 56%. Our own sum over the triangles stands in for the orbits where the usual sheets failed, where ρλ differs over tenfold between directions, or where the tensors at 0 and 295 K lie very far apart. In PBEsol, VASP with BoltzTraP2 repeated 131 cells of up to 8 atoms within a median 2.5% for equal paths and 5% for equal times, though a tenth were over about 20% off, and the worst 73%. The finer settings moved the mean transverse magnetoresistance at 100 T nm by a median 0.3% of itself and up to 20%, where it's over 0.001%. HSE06's k-mesh is twice as coarse as the others', and neither it nor the phonons' meshes were tested.", "lab_check": "Our Hall coefficients missed their lab check, which was fixed beforehand for equal paths. In 15 nonmagnetic compounds at room temperature, two of them silicides and none an aluminide, the main method's differed from the measured ones by a median 59%, with one sign wrong, and 5 of 14 elements' signs were wrong too. For equal times the compounds' differed by 57%, with no sign wrong. With the phonons' own scattering they differed by 39%, with no sign wrong, in the 14 that gave a value. Most of the measurements are of films or were read off figures, and three doubtful ones were left out. Other studies of three of our worst misses, which we looked for only afterwards, differ from those used by up to tenfold and lie nearer to ours, so these figures may overstate our errors up to twofold.", "doubts": ["Some of these results are doubtful; see the notes after them."], "with_the_phonons'_scattering": "Its phonons weren't calculated, so its stability is unchecked too.", "Hall_coefficient_at_295_K_for_assumed_scattering_1e-10_m3_C": {"r²SCAN": {"equal_mean_free_paths": -0.798, "equal_relaxation_times": -1.99}, "PBEsol": {"equal_mean_free_paths": -0.744, "equal_relaxation_times": -1.83}, "LAK": {"equal_mean_free_paths": -1.11, "equal_relaxation_times": -2.78}, "HSE06": {"equal_mean_free_paths": -0.281, "equal_relaxation_times": -1.0}, "r²SCAN with spin–orbit coupling": {"equal_mean_free_paths": -0.338, "equal_relaxation_times": 1.03}}, "its_mean_for_equal_paths": {"sign": "All 5 methods with a value have it negative, though they share that assumption.", "range_across_methods_1e-10_m3_C": 0.829, "as_percent_of_their_mean_size": 130.0, "equal_times_give_the_opposite_sign_in": ["r²SCAN with spin–orbit coupling"]}, "from_that_mean": {"r²SCAN": {"sign": "as of electrons", "Hall_density_1e22_per_cm3": 7.82, "Hall_density_per_atom": 1.34, "Hall_mobility_for_each_nm_of_path_cm2_V_s": 0.445}, "PBEsol": {"sign": "as of electrons", "Hall_density_1e22_per_cm3": 8.38, "Hall_density_per_atom": 1.44, "Hall_mobility_for_each_nm_of_path_cm2_V_s": 0.413}, "LAK": {"sign": "as of electrons", "Hall_density_1e22_per_cm3": 5.62, "Hall_density_per_atom": 0.965, "Hall_mobility_for_each_nm_of_path_cm2_V_s": 0.627}, "HSE06": {"sign": "as of electrons", "Hall_density_1e22_per_cm3": 22.2, "Hall_density_per_atom": 3.81, "Hall_mobility_for_each_nm_of_path_cm2_V_s": 0.153}}, "by_band_in_r²SCAN_for_equal_paths": {"about": "The bands near the Fermi level, upwards in energy, but for those with next to no part. Two that a screw axis sticks together on a face of the zone count as one.", "bands": [{"percent_of_the_conductivity": 6.0, "part_of_the_mean_Hall_coefficient_1e-10_m3_C": 0.849}, {"percent_of_the_conductivity": 13.2, "part_of_the_mean_Hall_coefficient_1e-10_m3_C": 1.55}, {"percent_of_the_conductivity": 28.7, "part_of_the_mean_Hall_coefficient_1e-10_m3_C": 2.1}, {"percent_of_the_conductivity": 27.4, "part_of_the_mean_Hall_coefficient_1e-10_m3_C": -0.629}, {"percent_of_the_conductivity": 17.7, "part_of_the_mean_Hall_coefficient_1e-10_m3_C": -2.42}, {"percent_of_the_conductivity": 4.3, "part_of_the_mean_Hall_coefficient_1e-10_m3_C": -1.28}, {"percent_of_the_conductivity": 2.7, "part_of_the_mean_Hall_coefficient_1e-10_m3_C": -0.971}]}, "magnetoresistance": {"about": "The rise of the resistivity in a field, in % and to no finer than 0.001, for equal paths. It depends only on the field times the path. A mean is over fields and currents along x, y and z. These values have no lab check.", "transverse_mean": {"r²SCAN": {"100 T nm": 5.0, "1000 T nm": 82.0}, "PBEsol": {"100 T nm": 5.0, "1000 T nm": 83.0}, "LAK": {"100 T nm": 5.6, "1000 T nm": 87.0}, "HSE06": {"100 T nm": 4.6, "1000 T nm": 77.0}, "r²SCAN with spin–orbit coupling": {"100 T nm": 3.3, "1000 T nm": 68.0}}, "longitudinal_mean": {"r²SCAN": {"100 T nm": 2.0, "1000 T nm": 22.0}, "PBEsol": {"100 T nm": 2.1, "1000 T nm": 22.0}, "LAK": {"100 T nm": 2.3, "1000 T nm": 24.0}, "HSE06": {"100 T nm": 1.9, "1000 T nm": 21.0}, "r²SCAN with spin–orbit coupling": {"100 T nm": 1.2, "1000 T nm": 19.0}}}, "Fermi_surface": {"r²SCAN": {"rho_lambda_1e-16_ohm_m2": 17.9, "mean_speed_1e5_m_s": 6.38, "ballistic_conductance_1e15_S_m2": {"(001)": 0.404, "(110)": 0.422, "(111)": 0.409}}, "PBEsol": {"rho_lambda_1e-16_ohm_m2": 18.0, "mean_speed_1e5_m_s": 6.01, "ballistic_conductance_1e15_S_m2": {"(001)": 0.403, "(110)": 0.42, "(111)": 0.407}}, "LAK": {"rho_lambda_1e-16_ohm_m2": 17.7, "mean_speed_1e5_m_s": 6.47, "ballistic_conductance_1e15_S_m2": {"(001)": 0.411, "(110)": 0.428, "(111)": 0.413}}, "HSE06": {"rho_lambda_1e-16_ohm_m2": 18.3, "mean_speed_1e5_m_s": 7.35, "ballistic_conductance_1e15_S_m2": {"(001)": 0.394, "(110)": 0.413, "(111)": 0.399}}, "r²SCAN with spin–orbit coupling": {"rho_lambda_1e-16_ohm_m2": 19.4, "mean_speed_1e5_m_s": 5.74, "ballistic_conductance_1e15_S_m2": {"(001)": 0.372, "(110)": 0.39, "(111)": 0.381}}}, "at_0_K": {"Hall_coefficient_1e-10_m3_C": {"r²SCAN": {"equal_mean_free_paths": -0.735, "equal_relaxation_times": -2.21}}, "largest_change_of_a_component_with_finer_meshes_and_sheets_in_r²SCAN": {"equal_mean_free_paths": {"1e-10_m3_C": 0.003, "percent_of_the_largest_component": 0.4}, "equal_relaxation_times": {"1e-10_m3_C": 0.002, "percent_of_the_largest_component": 0.1}}}, "copper_calculated_likewise": {"Hall_coefficient_at_295_K_1e-10_m3_C": {"with_the_phonons'_scattering": {"r²SCAN": -0.399, "PBEsol": -0.389, "RPBE": -0.477}, "equal_mean_free_paths": {"r²SCAN": -0.357, "PBEsol": -0.358, "LAK": -0.35, "HSE06": -0.375}, "equal_relaxation_times": {"r²SCAN": -0.452, "PBEsol": -0.453, "LAK": -0.444, "HSE06": -0.472}}, "transverse_magnetoresistance_at_100_T_nm_percent": {"r²SCAN": 0.027, "PBEsol": 0.027, "LAK": 0.027, "HSE06": 0.028}}, "structure_in_r²SCAN": {"conventional_cell": {"lengths_A": [11.8113, 11.8113, 11.8113], "angles_deg": [90.0, 90.0, 90.0]}, "primitive_vectors_A": [[0.0, 5.9056, 5.9056], [5.9056, 0.0, 5.9056], [5.9056, 5.9056, 0.0]], "fractional_sites": [["Mg", 0.4482, 0.0518, 0.0518], ["Mg", 0.0518, 0.4482, 0.4482], ["Mg", 0.0518, 0.4482, 0.0518], ["Mg", 0.4482, 0.0518, 0.4482], ["Mg", 0.0518, 0.0518, 0.4482], ["Mg", 0.4482, 0.4482, 0.0518], ["Mg", 0.8018, 0.1982, 0.8018], ["Mg", 0.1982, 0.8018, 0.1982], ["Mg", 0.1982, 0.8018, 0.8018], ["Mg", 0.8018, 0.1982, 0.1982], ["Mg", 0.1982, 0.1982, 0.8018], ["Mg", 0.8018, 0.8018, 0.1982], ["Pt", 0.8406, 0.8406, 0.8406], ["Pt", 0.8406, 0.8406, 0.4782], ["Pt", 0.8406, 0.4782, 0.8406], ["Pt", 0.4782, 0.8406, 0.8406], ["Pt", 0.4094, 0.4094, 0.7718], ["Pt", 0.4094, 0.4094, 0.4094], ["Pt", 0.4094, 0.7718, 0.4094], ["Pt", 0.7718, 0.4094, 0.4094], ["Al", 0.625, 0.625, 0.625], ["Al", 0.625, 0.625, 0.125], ["Al", 0.625, 0.125, 0.625], ["Al", 0.125, 0.625, 0.625]]}, "notes_on_the_results": {"doubts": ["In HSE06 the program warned of a possible lower state, with a gap or unpaired spins, though true metals can get that warning too. None was searched for.", "In r²SCAN its bands' parts of the mean Hall coefficient for equal paths nearly cancel, so unequal scattering could change even its sign."]}, "run_times": ["r²SCAN relaxation of the crystal, with a search for lower electronic states, in our DFT code (24 atoms): 142 s on 32 vCPUs (AMD EPYC).", "r²SCAN Fermi sheets at 295 K, with their orbits in a magnetic field, in our DFT code, in which at least one calculation stopped for want of memory: 213 s on 16 vCPUs (AMD EPYC).", "r²SCAN Fermi sheets at 295 K, with their orbits in a magnetic field, in our DFT code (24 atoms): 478 s on 16 vCPUs (Intel Xeon).", "r²SCAN Fermi sheets at 0 K, with their orbits in a magnetic field, in our DFT code, 2 runs (24 atoms): 56 to 229 s each on 16 vCPUs (Intel Xeon).", "PBEsol Fermi sheets at 295 K, with their orbits in a magnetic field, in our DFT code, in which at least one calculation stopped for want of memory: 187 s on 16 vCPUs (Intel Xeon).", "PBEsol Fermi sheets at 295 K, with their orbits in a magnetic field, in our DFT code (24 atoms): 91 s on 16 vCPUs (Intel Xeon).", "LAK Fermi sheets at 295 K, with their orbits in a magnetic field, in our DFT code, in which at least one calculation stopped for want of memory: 121 s on 16 vCPUs (Intel Xeon).", "LAK Fermi sheets at 295 K, with their orbits in a magnetic field, in our DFT code (24 atoms): 99 s on 16 vCPUs (Intel Xeon).", "HSE06 Fermi sheets at 295 K, with their orbits in a magnetic field, in our DFT code, in which at least one calculation stopped for want of memory: 343 s on 16 vCPUs (Intel Xeon).", "HSE06 Fermi sheets at 295 K, with their orbits in a magnetic field, in our DFT code (24 atoms): 199 s on 16 vCPUs (Intel Xeon).", "r²SCAN with spin–orbit coupling Fermi sheets at 295 K, with their orbits in a magnetic field, in our DFT code, in which at least one calculation stopped for want of memory: 479 s on 16 vCPUs (Intel Xeon).", "r²SCAN with spin–orbit coupling Fermi sheets at 295 K, with their orbits in a magnetic field, in our DFT code (24 atoms): 191 s on 16 vCPUs (Intel Xeon).", "r²SCAN Fermi sheets at 295 K, for the sum over their triangles, in our DFT code (24 atoms): 99 s on 16 vCPUs (AMD EPYC).", "PBEsol Fermi sheets at 295 K, for the sum over their triangles, in our DFT code (24 atoms): 45 s on 16 vCPUs (AMD EPYC).", "LAK Fermi sheets at 295 K, for the sum over their triangles, in our DFT code (24 atoms): 41 s on 16 vCPUs (AMD EPYC).", "HSE06 Fermi sheets at 295 K, for the sum over their triangles, in our DFT code, 2 runs (24 atoms): 374 to 1,848 s each on 16 vCPUs (Intel Xeon).", "r²SCAN with spin–orbit coupling Fermi sheets at 295 K, for the sum over their triangles, in our DFT code, in which at least one calculation stopped for want of memory: 129 s on 16 vCPUs (Intel Xeon).", "r²SCAN with spin–orbit coupling Fermi sheets at 295 K, for the sum over their triangles, in our DFT code (24 atoms): 111 s on 32 vCPUs (AMD EPYC)."]}